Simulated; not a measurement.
{"formula": "BaLa2ZnS5", "space_group": "I4/mcm", "property": "band gap", "method": {"name": "HSE06, without phonons or spin–orbit coupling, but for the values that name the coupling", "program": "dft", "known_error": "In our tests on 150 semiconductors to which it gave 1 to 4 eV, HSE06 missed the measured gap by 0.3 eV on average, and was up to about 1 eV too narrow in ionic ones."}, "notes": ["Coordinates of k are in the reciprocal axes of the conventional cell."], "values": {"band_gap_eV": 2.33, "gap_type": "direct", "valence_top_at": "zone-boundary point k = (0, 0, 1)", "conduction_bottom_at": "zone-boundary point k = (0, 0, 1)", "least_direct_gap_eV": 2.33, "band_gap_with_spin_orbit_eV": 2.32}, "structure": {"cell": {"a": 8.008, "c": 13.677}, "sites": [["Ba", "4a", 0, 0, 0.25], ["La", "8h", 0.1633, 0.6633, 0], ["Zn", "4b", 0, 0.5, 0.25], ["S", "4c", 0, 0, 0], ["S", "16l", 0.1495, 0.6495, 0.3633]], "relaxed_in": "r²SCAN", "starting_structure": "a measured one from the Crystallography Open Database"}, "ground_state": {"method": "r²SCAN", "program": "dft", "energy_above_hull_meV_per_atom": 0, "band_gap_eV": 1.86, "magnetic_order": "none"}, "notes_on_the_results": {"notes": ["The gap with spin–orbit coupling is HSE06's, less the 0.01 eV that the coupling takes from the gap in r²SCAN on this structure."]}, "run_times": {"this_property": ["HSE06 single point with band energies (18 atoms, 3×3×3 k-mesh, bands at 1 k-point): 68 s on 16 vCPUs (AMD EPYC).", "r²SCAN+SOC single point with band energies (18 atoms, 3×3×3 k-mesh, with a search for the band edges): 5.6 min on 16 vCPUs (AMD EPYC).", "Together these used 1.8 vCPU-hours.", "Of these, the runs added for a study of the band edges with spin–orbit coupling used 90 vCPU-minutes."]}}